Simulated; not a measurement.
{"formula": "Ca2Cu2Sn3", "space_group": "Cmcm", "property": "optical response and colour of a metal", "method": {"name": "r²SCAN", "program": "dft", "known_error": "In our tests on 21 metals, its reflectance near 633 nm missed the measured one by 4 percentage points in the median, but by 19 to 28 in copper, TiN and AuAl₂, and in an earlier test by 38 in VN."}, "notes": ["The spectrum is that of independent particles, without local fields or spin–orbit coupling. The free electrons' damping isn't calculated, but taken as 0.1 eV. The transitions between bands are smeared by 0.1 eV, and their lifetimes, which would smooth peaks and dips, are left out.", "A reflectance is a flat surface's at normal incidence, and the colour is that of its mirror reflection in daylight. They and ε are means over polarisations. The film is free-standing and has that mean ε, and the sunlight is AM1.5G. The sphere is far smaller than the wavelength, and a value for a range is a mean over photon energy.", "r²SCAN puts the filled d bands of Cu too high, so any transitions from them begin too low, in a true metal by some tenths of an eV.", "The lowest plasmon is taken as the first energy at which ε₁ rises through zero with an ε₂ under 2, or under 5 if that zero is sharp. The strongest peak of energy loss can lie far higher. Over 8 eV ε₁ often grazes zero, so the plasmon can be many eV wide, and another zero could have counted. Its energy hasn't been tested against measurement."], "structure": {"cell": {"a": 4.581, "b": 19.59, "c": 7.199}, "sites": [["Ca", "4c", 0, 0.0483, 0.25], ["Ca", "4c", 0, 0.8378, 0.25], ["Cu", "8f", 0, 0.3036, 0.5677], ["Sn", "4c", 0, 0.2237, 0.25], ["Sn", "8f", 0, 0.43, 0.0548]], "relaxed_in": "r²SCAN", "starting_structure": "a calculated one from the Alexandria database"}, "values": {"unscreened_plasma_energy_of_free_electrons_eV": 3.8, "least_unscreened_plasma_energy_over_polarisations_eV": 2.63, "polarisation_of_plasmon_and_onset": "along a", "lowest_plasmon_eV": 13.16, "interband_onset_eV": null, "reflectance_percent": {"450 nm": 51, "550 nm": 52, "633 nm": 49, "650 nm": 48}, "permittivity_at_633_nm": {"ε1": 7.3, "ε2": 22}, "interband_ε2": {"0.5 eV": 25, "0.75 eV": 17, "1 eV": 16, "1.25 eV": 12, "1.5 eV": 14, "2 eV": 22, "3 eV": 15, "5 eV": 6.5}, "colour_CIELAB": {"L*": 77, "a*": -2, "b*": 0, "C*": 2}, "sunlight_absorbed_by_an_opaque_piece_percent": 48, "daylight_through_a_10_nm_film_percent": 22, "width_of_hyperbolic_range_eV": 0.0, "absorption_of_a_small_sphere_in_water_um2_per_um3": {"400 to 700 nm": 13, "700 to 1350 nm": 7.6}, "mean_interband_ε2_from_800_to_2500_nm": 16}, "ground_state": {"method": "r²SCAN", "program": "dft", "energy_above_hull_meV_per_atom": 42, "magnetic_order": "none"}, "notes_on_the_results": {"notes": ["The free electrons' plasma energy is 3.80 eV (4.5 along a, 4.0 along b and 2.6 along c). The plasmon is given for light polarised along a, where the crystal conducts best. That polarisation's ε₁ first rises through zero at 1.31 eV, but with an ε₂ of 5.1 that is too damped to count as a plasmon. The lowest zero that is sharp, or has little loss, is the plasmon at 13.16 eV.", "Up to 8 eV, the mean ε₂ of the transitions between bands has a local peak of 22 at 2.0 eV. For light polarised along a, the ε₂ of the transitions between bands is already over 1 at 0.3 eV, the lowest energy that is looked at, so no onset is given. A clear window, in which it stays under 1 just above the plasmon, is looked for only where the plasmon lies under 5 eV.", "At 633 nm, by axis, ε is 9.9 + 8.7i along a, 5.8 + 34i along b and 6.1 + 22i along c. Depending on the polarisation, it reflects 35% along a, 60% along b and 52% along c, a contrast of 25 points.", "Between 0.5 and 5 eV, a small sphere of it in water absorbs with its most prominent peak at 1.23 eV, where its cross-section for each volume is 12 μm² per μm³ and ε is −3.1 + 5.2i for the polarisation that absorbs most. By 5 eV that cross-section has risen further, to 82. The sphere's plasmon needs ε₁ near −3.5 and a small ε₂.", "From 2.06 eV to 3.26 eV, ε₁ is negative for one polarisation and positive for another, and that is the widest of several such stretches. But to count as hyperbolic it has to be larger in size than ε₂ in both, and no such range is 0.05 eV wide. Within that stretch it comes nearest at 2.72 eV, where ε is 3.5 + 14i along a, −7.2 + 15i along b and 7.7 + 17i along c."]}, "run_times": {"this_property": ["r²SCAN single point with independent-particle optics (14 atoms, 200 k-points, 100-point k-mesh for the optics, 213 bands, k·p interpolation between the k-points): 2.7 min on 4 vCPUs (AMD EPYC)."]}}